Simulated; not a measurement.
{"formula": "C18H32MnN2O8P2", "space_group": "P-1", "property": "electric field gradients and quadrupole couplings", "method": {"name": "r²SCAN+rVV10", "program": "dft", "known_error": "In our tests on 74 crystals, none a known magnet or with a U, 83 quadrupole couplings lay typically 10% from the measured ones, but small ones can be far off, and in four salts with nearly degenerate d orbitals Fe's Mössbauer splittings were mostly 1.6 to 3 times too large."}, "notes": ["The gradients are for atoms at rest. Vzz is the tensor's principal value of largest size. A coupling is the size of eQVzz/h, for the isotope's tabulated quadrupole moment Q (Stone, IAEA, INDC(NDS)-0833, 2021). A site's number counts its element's sites in the structure's order.", "The gradients are those of the magnetic state, whose order, uneven filling of the orbitals or slight distortion can give a site a gradient or an asymmetry that the structure's symmetry forbids. Where it makes a site's atoms differ, the largest is given. An NQR line leaves out the hyperfine field of that order, which would split it.", "Our tests had no ²H, and no ¹⁴N in a molecule. Where water or a CH₃, NH₃ or NH₄ group turns, a measured coupling is an average, and can be far smaller.", "The remaining notes are on the crystal's structure and ground state.", "Without a U, the gap in r²SCAN+rVV10 of a compound with moments on an open d shell can be several times too narrow.", "r²SCAN+rVV10 can choose the wrong magnetic order, or give one to a crystal that really has none."], "caution": "Some of these results are doubtful; see the notes after them.", "structure": {"cell": {"a": 6.561, "b": 8.665, "c": 10.166, "alpha": 78.41, "beta": 84.64, "gamma": 80.74}, "sites": [["N", "2i", 0.1971, 0.9823, 0.8096], ["H", "2i", 0.0271, 0.0884, 0.2838], ["H", "2i", 0.0227, 0.5227, 0.8123], ["H", "2i", 0.032, 0.5389, 0.636], ["H", "2i", 0.0251, 0.2871, 0.0374], ["H", "2i", 0.0766, 0.349, 0.7416], ["H", "2i", 0.1712, 0.9213, 0.4972], ["H", "2i", 0.1885, 0.7221, 0.3866], ["H", "2i", 0.2587, 0.2479, -0.0084], ["H", "2i", 0.2699, 0.5279, 0.4763], ["H", "2i", 0.3184, 0.5113, 0.9571], ["H", "2i", 0.3126, 0.2975, 0.3676], ["H", "2i", 0.3453, 0.3167, 0.191], ["H", "2i", 0.3373, 0.9379, 0.32], ["H", "2i", 0.4465, 0.0466, 0.8857], ["H", "2i", 0.4527, 0.6357, 0.3747], ["H", "2i", 0.5337, 0.3715, 0.2802], ["Mn", "1a", 0, 0, 0], ["C", "2i", 0.0152, 0.5327, 0.2679], ["C", "2i", 0.1256, 0.9476, 0.7015], ["C", "2i", 0.2385, 0.9533, 0.5792], ["C", "2i", 0.2475, 0.5397, 0.2642], ["C", "2i", 0.2932, 0.6115, 0.3821], ["C", "2i", 0.3681, 0.3718, 0.2751], ["C", "2i", 0.3879, 0.021, 0.7974], ["C", "2i", 0.4371, 0.9966, 0.5644], ["C", "2i", 0.4891, 0.9703, 0.3213], ["P", "2i", 0.3278, 0.6655, 0.1075], ["O", "2i", 0.1407, 0.2002, 0.0419], ["O", "2i", 0.2296, 0.8354, 0.1074], ["O", "2i", 0.2325, 0.6062, 0.9908], ["O", "2i", 0.4377, 0.3612, 0.9116]], "relaxed_in": "r²SCAN+rVV10", "starting_structure": "a measured one from the Crystallography Open Database"}, "values": {"sites": {"N": {"Vzz_1e21_V_per_m2": -8.04, "asymmetry": 0.27, "isotope": "14N", "quadrupole_coupling_size_MHz": 3.97, "highest_NQR_line_MHz": 3.24}, "H1": {"Vzz_1e21_V_per_m2": 2.77, "asymmetry": 0.06, "isotope": "2H", "quadrupole_coupling_size_MHz": 0.192, "highest_NQR_line_MHz": 0.147}, "H2": {"Vzz_1e21_V_per_m2": 2.81, "asymmetry": 0.02, "isotope": "2H", "quadrupole_coupling_size_MHz": 0.194, "highest_NQR_line_MHz": 0.147}, "H3": {"Vzz_1e21_V_per_m2": 2.79, "asymmetry": 0.03, "isotope": "2H", "quadrupole_coupling_size_MHz": 0.193, "highest_NQR_line_MHz": 0.146}, "H4": {"Vzz_1e21_V_per_m2": 3.59, "asymmetry": 0.11, "isotope": "2H", "quadrupole_coupling_size_MHz": 0.248, "highest_NQR_line_MHz": 0.193}, "H5": {"Vzz_1e21_V_per_m2": 2.78, "asymmetry": 0.02, "isotope": "2H", "quadrupole_coupling_size_MHz": 0.192, "highest_NQR_line_MHz": 0.145}, "H6": {"Vzz_1e21_V_per_m2": 2.92, "asymmetry": 0.07, "isotope": "2H", "quadrupole_coupling_size_MHz": 0.202, "highest_NQR_line_MHz": 0.155}, "H7": {"Vzz_1e21_V_per_m2": 2.84, "asymmetry": 0.03, "isotope": "2H", "quadrupole_coupling_size_MHz": 0.196, "highest_NQR_line_MHz": 0.148}, "H8": {"Vzz_1e21_V_per_m2": 3.1, "asymmetry": 0.14, "isotope": "2H", "quadrupole_coupling_size_MHz": 0.214, "highest_NQR_line_MHz": 0.168}, "H9": {"Vzz_1e21_V_per_m2": 2.79, "asymmetry": 0.02, "isotope": "2H", "quadrupole_coupling_size_MHz": 0.193, "highest_NQR_line_MHz": 0.146}, "H10": {"Vzz_1e21_V_per_m2": 2.17, "asymmetry": 0.14, "isotope": "2H", "quadrupole_coupling_size_MHz": 0.15, "highest_NQR_line_MHz": 0.118}, "H11": {"Vzz_1e21_V_per_m2": 2.78, "asymmetry": 0.03, "isotope": "2H", "quadrupole_coupling_size_MHz": 0.192, "highest_NQR_line_MHz": 0.146}, "H12": {"Vzz_1e21_V_per_m2": 2.75, "asymmetry": 0.04, "isotope": "2H", "quadrupole_coupling_size_MHz": 0.19, "highest_NQR_line_MHz": 0.144}, "H13": {"Vzz_1e21_V_per_m2": 2.92, "asymmetry": 0.05, "isotope": "2H", "quadrupole_coupling_size_MHz": 0.202, "highest_NQR_line_MHz": 0.154}, "H14": {"Vzz_1e21_V_per_m2": 2.79, "asymmetry": 0.06, "isotope": "2H", "quadrupole_coupling_size_MHz": 0.193, "highest_NQR_line_MHz": 0.148}, "H15": {"Vzz_1e21_V_per_m2": 2.78, "asymmetry": 0.02, "isotope": "2H", "quadrupole_coupling_size_MHz": 0.192, "highest_NQR_line_MHz": 0.145}, "H16": {"Vzz_1e21_V_per_m2": 2.79, "asymmetry": 0.03, "isotope": "2H", "quadrupole_coupling_size_MHz": 0.193, "highest_NQR_line_MHz": 0.146}, "Mn": {"Vzz_1e21_V_per_m2": 2.71, "asymmetry": 0.45, "Vzz_axis": "towards a neighbouring O", "isotope": "55Mn", "quadrupole_coupling_size_MHz": 21.6, "highest_NQR_line_MHz": 6.26}, "C1": {"Vzz_1e21_V_per_m2": 0.8, "asymmetry": 0.27}, "C2": {"Vzz_1e21_V_per_m2": 3.02, "asymmetry": 0.7}, "C3": {"Vzz_1e21_V_per_m2": 2.73, "asymmetry": 0.13}, "C4": {"Vzz_1e21_V_per_m2": -0.28, "asymmetry": 0.55}, "C5": {"Vzz_1e21_V_per_m2": 0.62, "asymmetry": 0.26}, "C6": {"Vzz_1e21_V_per_m2": 0.82, "asymmetry": 0.46}, "C7": {"Vzz_1e21_V_per_m2": 3.35, "asymmetry": 0.71}, "C8": {"Vzz_1e21_V_per_m2": 3.25, "asymmetry": 0.38}, "C9": {"Vzz_1e21_V_per_m2": 3.01, "asymmetry": 0.11}, "P": {"Vzz_1e21_V_per_m2": 5.06, "asymmetry": 0.28}, "O1": {"Vzz_1e21_V_per_m2": -13.0, "asymmetry": 0.77, "isotope": "17O", "quadrupole_coupling_size_MHz": 8.04, "highest_NQR_line_MHz": 2.21}, "O2": {"Vzz_1e21_V_per_m2": 8.3, "asymmetry": 0.15, "isotope": "17O", "quadrupole_coupling_size_MHz": 5.14, "highest_NQR_line_MHz": 1.53}, "O3": {"Vzz_1e21_V_per_m2": 10.7, "asymmetry": 0.87, "isotope": "17O", "quadrupole_coupling_size_MHz": 6.64, "highest_NQR_line_MHz": 1.79}, "O4": {"Vzz_1e21_V_per_m2": 7.91, "asymmetry": 0.31, "isotope": "17O", "quadrupole_coupling_size_MHz": 4.9, "highest_NQR_line_MHz": 1.44}}}, "ground_state": {"method": "r²SCAN+rVV10", "program": "dft", "energy_above_hull_meV_per_atom": 115, "magnetic_order": "ferromagnetic", "kind_of_order_is_decided_in_this_method": false}, "notes_on_the_results": {"notes": ["By Löwdin's projections, Mn's d orbitals hold 5.22 electrons, and dxy + dx²−y² − (dxz + dyz)/2 − dz² is +0.01, with z along the axis of Vzz. These counts move charge from anions to cations, so they compare only between sites with like neighbours, and to about 0.03 electron. A positive imbalance makes Vzz more positive, but uneven p orbitals, which aren't counted, often outweigh it.", "Where the asymmetry is near 1, Vzz's sign and axis say little.", "The remaining notes are on the crystal's structure and ground state.", "Its volume ends 7% smaller than in the measured structure from which it began. The calculation leaves out thermal and zero-point expansion.", "The magnetic order is undecided, since the lowest states are too close to rank with confidence."]}, "run_times": {"this_property": ["r²SCAN+rVV10 single point with electric field gradients (63 atoms, 80 k-points, spin-polarised): 2.1 min on 16 vCPUs (Intel Xeon).", "r²SCAN+rVV10 single point (63 atoms, 80 k-points, spin-polarised): 1.9 min on 16 vCPUs (AMD EPYC).", "Together these used 64 vCPU-minutes."]}}